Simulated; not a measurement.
{"formula": "CuCr2O6", "space_group": "P-1", "property": "dielectric response", "method": {"name": "r²SCAN+U (U = 1 eV on Cr) finite displacements for the vibrations and the Born charges, by forces and Berry phases, and HSE06 perturbation theory for the electronic permittivity, at 0 K, in its magnetic order", "program": "dft", "known_error": "In our tests of this method on magnetic insulators in which HSE06 gave a value, most of them with a U, the electronic permittivity was typically 5% from the measured one (12 crystals, whose mean errors reached 10%), and the static one typically 7% (15, many measured at room temperature, whose mean errors reached 21%)."}, "notes": ["Perturbation theory here doesn't take r²SCAN with spin, so the electronic permittivity is HSE06's, on the same structure.", "The indices and the reflectance, at normal incidence, hold well below the gap and above the vibrations, and the polarisability is by Clausius and Mossotti's relation. A single permittivity is a mean over directions, and the single index and the reflectance follow from the mean electronic permittivity. The principal indices are listed lowest first, and the birefringence is their spread.", "Tensors have x along a and y in the plane of a and b, and a Born tensor is that of the atom at its site's listed position, with a row for each direction of the field. An element's sites are numbered in the structure's order.", "The listed frequencies are harmonic, at Γ and transverse, with each degenerate set given once. Stability away from Γ wasn't calculated.", "The remaining notes are on the crystal's structure and ground state.", "r²SCAN binds monovalent Cu in oxides too weakly against divalent Cu and the metal, by about 0.1 eV for each Cu atom in our test against measurement. So it makes Cu₂O unstable against CuO and Cu, though the real one is stable.", "A non-collinear magnetic order, of which none was calculated, may be lower.", "r²SCAN+U can choose the wrong magnetic order, or give one to a crystal that really has none."], "caution": "Some of these results are doubtful; see the notes after them.", "structure": {"cell": {"a": 3.662, "b": 4.996, "c": 6.368, "alpha": 78.21, "beta": 86.43, "gamma": 73.92}, "sites": [["Cu", "1a", 0, 0, 0], ["Cr", "2i", 0.2128, 0.529, 0.6783], ["O", "2i", 0.0969, 0.8363, 0.7451], ["O", "2i", 0.2572, 0.5134, 0.3852], ["O", "2i", 0.3102, 0.2513, 0.8837]], "relaxed_in": "r²SCAN+U (U = 1 eV on Cr)", "starting_structure": "a guess, made by putting other elements into another crystal's structure, and relaxing or resizing it with learned potentials"}, "values": {"static_permittivity": 9.51, "electronic_permittivity": 5.16, "ionic_permittivity": 4.34, "refractive_index": 2.27, "principal_refractive_indices": [2.189, 2.193, 2.426], "birefringence": 0.237, "reflectance_below_the_gap": 0.151, "electronic_polarisability_Å3_per_formula_unit": 15.2, "static_permittivity_tensor": [[12.2, 0.87, -0.02], [0.87, 8.9, -1.36], [-0.02, -1.36, 7.43]], "electronic_permittivity_tensor": [[5.28, 0.46, -0.28], [0.46, 5.26, -0.27], [-0.28, -0.27, 4.95]], "born_charges_e": [{"site": "Cu", "mean": 1.94, "tensor": [[1.67, 0.5, -0.07], [0.33, 2.48, 0.1], [-0.3, -0.68, 1.69]]}, {"site": "Cr", "mean": 4.06, "tensor": [[4.72, 0.56, -0.34], [-0.24, 3.91, -0.84], [0.47, 0.17, 3.56]]}, {"site": "O1", "mean": -1.38, "tensor": [[-0.58, -0.46, -0.11], [0.11, -2.97, -0.44], [-0.1, -0.45, -0.58]]}, {"site": "O2", "mean": -2.21, "tensor": [[-4.21, -0.03, 0.13], [-0.04, -0.47, -0.17], [-0.21, -0.51, -1.94]]}, {"site": "O3", "mean": -1.45, "tensor": [[-0.77, -0.32, 0.36], [0, -1.7, 1.4], [-0.02, 1.13, -1.89]]}], "infrared_active_frequencies_cm-1": [110, 200, 220, 260, 290, 358, 411, 441, 495, 651, 795, 919], "permittivity_that_each_adds": [0.35, 0.15, 0.53, 0.04, 0.32, 0.06, 0.06, 0.36, 1.55, 0.23, 0.39, 0.29], "other_optical_frequencies_cm-1": [128, 195, 204, 280, 296, 327, 380, 442, 607, 716, 823, 928], "highest_polar_longitudinal_frequency_cm-1": 1004}, "ground_state": {"method": "r²SCAN+U", "program": "dft", "energy_above_hull_meV_per_atom": 75, "magnetic_order": "ferrimagnetic", "kind_of_order_is_decided_in_this_method": false}, "notes_on_the_results": {"notes": ["Of the 4.34 that the ions add to the mean permittivity, 1.55 comes from the vibration at 495 cm⁻¹ (kinetic energy 86% O and 13% Cr), 0.53 from that at 220 cm⁻¹ (59% Cu, 27% O and 14% Cr) and 0.39 from that at 795 cm⁻¹ (78% O and 22% Cr). The lowest vibration that adds 0.1 or more is at 110 cm⁻¹ (73% Cu and 19% Cr), and adds 0.35. The polar vibrations' mean frequency, weighted by what each adds and taken over inverse squares, is 272 cm⁻¹.", "The lowest optical vibration's kinetic energy is 73% Cu and 19% Cr, and the highest one's 79% O and 21% Cr.", "Where the gap without exact exchange is narrow or closed, as it is here, HSE06's electronic permittivity can be far off.", "The structure's symmetry forbids piezoelectricity.", "For comparison, the crystal was relaxed again and calculated wholly in PBEsol, with a U of 2.8 eV on Cr and 7 eV on Cu. Its volume there is 1.5% larger. Its gap on the k-mesh is then 0.35 eV. That gives a mean electronic permittivity of 8.34 and a static one of 12.8, with the lowest vibration at 103 cm⁻¹. That relaxation, and any run in PBEsol with phonons or Berry phases, count in this record's times, but not in its values.", "The remaining notes are on the crystal's structure and ground state.", "The magnetic order is undecided, since the lowest states are too close to rank with confidence.", "The gap depends on the order: in r²SCAN+U and on the same k-points, another state, with opposed spins and no net moment, has a gap that is 0.11 eV wider.", "The crystal has moments on Cu, which has no U, and in our tests on such compounds the gap in r²SCAN+U was typically a third of HSE06's."]}, "run_times": {"this_property": ["r²SCAN+U finite-difference Γ-point phonons with their ground state (9 atoms, 350 k-points, spin-polarised): 7.8 min on 16 vCPUs (Intel Xeon).", "r²SCAN+U single point with Berry-phase polarisation, 28 runs (9 atoms, 480 k-points, spin-polarised): 24 to 51 s each on 16 vCPUs, summing to 17 min.", "HSE06 single point (9 atoms, 72 k-points, spin-polarised): 3.1 min on 16 vCPUs (Intel Xeon).", "HSE06 DFPT permittivity and Born charges with their ground state (9 atoms, 72 k-points, further k-points of its own for the field's response, spin-polarised): 9.6 min on 16 vCPUs (Intel Xeon).", "PBEsol+U single point, 4 runs (9 atoms, spin-polarised): from 9 s (60 k-points, light settings) to 15 s (105 k-points) on 4 vCPUs (AMD EPYC), summing to 48 s.", "PBEsol+U single point, 2 runs (9 atoms, spin-polarised): 12 s (350 k-points) and 16 s (480 k-points) on 16 vCPUs (AMD EPYC).", "PBEsol+U search for the lowest filling of the orbitals, 2 runs (9 atoms, 24 k-points, spin-polarised, light settings): 6 to 17 s each on 4 vCPUs (AMD EPYC).", "PBEsol+U relaxation (9 atoms, 160 k-points, spin-polarised, 8 steps): 20 s on 16 vCPUs (AMD EPYC).", "PBEsol+U single point with band energies, 3 runs (9 atoms, 350 k-points, spin-polarised): from 12 s (bands at 67 k-points) to 25 s (bands at 593 k-points) on 16 vCPUs (AMD EPYC), summing to 49 s.", "PBEsol+U DFPT Γ-point phonons, permittivity and Born charges with their ground state (9 atoms, 350 k-points, further k-points of its own for the field's response, spin-polarised): 3.4 min on 16 vCPUs (Intel Xeon).", "Together these used 11 vCPU-hours."]}}